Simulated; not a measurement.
{"fragment": "O3", "formula": "O3", "covered_by": "Me-amd*, 4 in the cell, or 2.4 a nm²", "abbreviations": {"Me-amd": "N,N'-dimethylacetamidinate, C4H9N2"}, "face": "Ru(10-15)", "about": "Part of a network of reactions for the thermal atomic layer deposition of Ru on itself. The slab was cut from the crystal at rev-vdW-DF2's lattice (a = 2.711, c = 4.276 Å), and is 7.2 Å thick, with its lowest 50% of atoms held. It has narrow (0001) terraces, between steps of both close-packed sorts. In rev-vdW-DF2's tests of this slab with Cl, CO and an adatom, a finer k-mesh than the energies' moved an energy of adsorption by up to 0.01 eV (0.6%), a wider cell (where the site was the same) by 0.01 eV (0.6%), and more held layers by 0.13 eV (7.0%), where the percentages are of those energies' mean size.", "method": "Plane-wave PAW DFT in our DFT code. rev-vdW-DF2 made the structures and vibrations, from starts that learned potentials proposed, and r²SCAN+rVV10, optB88-vdW and RPBE are single points on those structures. optB88-vdW is close kin to rev-vdW-DF2, so their agreement shows little. RPBE has no dispersion, so it binds large fragments too weakly, to the slab and to each other. A star marks what is adsorbed. Energies are electronic, with no zero-point energy unless they say so. PET-MAD ran with D3 dispersion. The slab is Ru100, with its lowest 50 atoms held, in a cell of 1.69 nm² by 25 Å, with a dipole correction. Its k-mesh is 2×2 shifted for structures and 2×2 shifted for energies, which are extrapolated from a Gaussian smearing of 0.2 eV. Each energy had a search for lower electronic states. rev-vdW-DF2's also tested for a magnet, and the other methods have spin only where it found one. In a bond or a structure the slab's atoms are marked (s) and the layer's (l), and z is from the slab's highest atom under the layer alone. Atoms count as bonded within 1.22 times the sum of their covalent radii plus 0.1 Å, and hollows of different stacking aren't told apart. The layer's copies are spectators, and whatever the equation names is added to them. Every structure has that same count, which stay whole on the slab but are arranged anew, and its energy is taken against the layer alone, as its own search arranged it, which needn't be the lowest way. What is added can squeeze the spectators into the rest of a small cell, which can cost more than on a wide face at this coverage. Only a metal atom that is added, bare or in a complex, may bond to spectators, and not if one of its ligands is their like. Any other bond to one counts as another species, and so as another step. Whether such a layer would form, or last at a process's temperature, isn't tested here.", "the_layer_alone_in_rev-vdW-DF2": {"copies_by_their_bonds": {"N to 1 Ru (×2)": 4}}, "known_errors": ["Against 9 binding energies of H, O and small molecules on Ru, Rh and Ir, derived from measurements, the mean absolute error was 0.33 eV (29% of the mean size) in rev-vdW-DF2, 0.49 (43%) in r²SCAN+rVV10, 0.33 (29%) in optB88-vdW and 0.29 (25%) in RPBE. In rev-vdW-DF2, all of them were too strong. RPBE's error is mostly that of NH₃ and two alkanes, which it binds too weakly or not at all. In rev-vdW-DF2, 7 differences between them of over 0.2 eV (0.61 on average) were 25% off, and 100% had the right sign. So rev-vdW-DF2 missed our pass mark (0.2 eV and 25%, with differences under 50% off and 85% right in sign). Trends between faces are barely tested. No measured case had a halogen, a precursor or a large ligand, or was on Mo or a compound.", "That check is of clean faces. Among spectators only two values were checked, water's binding among O on Ru and CO's barrier to burning among O on Rh (with 0.44 of a layer, against the measured 0.5), and the mean absolute error was 0.18 eV (20% of the mean size) in rev-vdW-DF2, 0.33 (37%) in r²SCAN+rVV10, 0.18 (21%) in optB88-vdW and 0.27 (30%) in RPBE. These are too few for a pass.", "A lower arrangement may exist. A fragment that is no step's reactant has seldom had such a start.", "Of 161 random states and tops on covered faces, a search twice as long from another seed found one lower by over 0.1 eV for 29 (18%), by 1.12 eV at most, and only a higher one for 25. It found one for 1 of the 2 that had none.", "In 14 random cases with no spin in the narrower cells, VASP's r²SCAN+rVV10 gave the saddles' heights over their two ends within 0.008 eV of this program's on average (1.0% of their mean size), and 0.04 eV at worst."], "search": "The learned potential PET-MAD relaxed 56 starts, and then 32 changes to the lowest. The starts brought the free molecule down onto the layer or into a hole in it, or took its poses from the clean face, so a lower form may lie behind a barrier. Some were set aside, as it broke up (39 starts). Another learned potential relaxed the lowest again. DFT relaxed 5 of the proposed structures.", "run_times": ["a search for a fragment's layers with the learned potential PET-MAD (220 atoms): 7,335 s on 16 vCPUs (AMD EPYC).", "anneals by molecular dynamics, and relaxations with a learned potential, and not DFT (160 atoms): 135 s on one shared H100.", "relaxations with a learned potential, and not DFT, 2 runs (160 to 163 atoms): 3 to 6 s each on one shared H100.", "rev-vdW-DF2 relaxation of a slab in our DFT code, 9 runs (160 to 163 atoms): 673 to 3,389 s each on 16 vCPUs (AMD EPYC, Intel Xeon).", "rev-vdW-DF2 single point on a slab in our DFT code, with a search for lower electronic states, 5 runs (160 to 163 atoms): 194 to 1,552 s each on 16 vCPUs (AMD EPYC, Intel Xeon).", "a search for a fragment's poses with the learned potential PET-MAD (103 atoms): 1,063 s on 16 vCPUs (AMD EPYC).", "a search for a fragment's poses among spectators with the learned potential PET-MAD (163 atoms): 2,235 s on 16 vCPUs (AMD EPYC).", "r²SCAN+rVV10 single point on a slab in our DFT code, with a search for lower electronic states, 3 runs (160 to 163 atoms): 305 to 5,144 s each on 16 vCPUs (AMD EPYC).", "optB88-vdW single point on a slab in our DFT code, with a search for lower electronic states, 3 runs (160 to 163 atoms): 80 to 1,795 s each on 16 vCPUs (AMD EPYC, Intel Xeon).", "RPBE single point on a slab in our DFT code, with a search for lower electronic states, 3 runs (160 to 163 atoms): 51 to 532 s each on 16 vCPUs (AMD EPYC, Intel Xeon).", "rev-vdW-DF2 relaxation with a molecule's height held in our DFT code, with the learned potential PET-MAD choosing the steps, 2 runs (163 atoms): 637 to 684 s each on 16 vCPUs (AMD EPYC, Intel Xeon)."]}